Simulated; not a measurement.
{"formula": "Sc2W3O12", "space_group": "Pbcn", "property": "point defect", "of": {"defect": "interstitial O"}, "method": {"name": "r²SCAN supercell at one k-point, searched from several starting structures in PBEsol, corrected for its size, and set against HSE06's band edges", "program": "VASP 6.6.1, with our DFT code for the band edges and the permittivity, and pydefect 0.10.1 for the correction", "known_error": "This sort of defect wasn't checked systematically, but donors' levels deeper than 0.1 eV were 0.4 eV from measured ones on average, and anion vacancies' 0.6 eV; formation energies were 0.5 eV off for Schottky and Frenkel pairs, nearly all in halides, and a like calculation of neutral oxygen vacancies was 0.8 eV off."}, "notes": ["Charges from +2 to −2 were calculated, in a supercell of 68 atoms whose images lie 9.6 Å apart. There, at one mean-value k-point, away from Γ, VASP relaxed 16 defect structures with PBEsol, and then, with r²SCAN, the best at each charge that the defect held. A relaxation stops, often at its first step in the second functional, once it is predicted to gain under 4 meV more in the first or 8 meV in the second, and that gain is counted. One that runs out of steps may have up to 50 meV left. The size correction (after Kumagai and Oba) uses a static permittivity of 7.2 to 7.7 by axis.", "Each charge's spin was chosen at a k-point that splits degenerate levels, and in PBEsol unless another came close there, so a higher one may be the true one. Only its likeliest places were calculated, so a lower one may have been missed. Only the nearest neighbours are listed, so longer bonds may be left out. In such a compound of W, HSE06's gap may be too wide as well as too narrow, and the levels' depths err with it. The edges' error also passes into the formation energies of charged states, and of those with a shallow or localised carrier.", "The remaining notes are on the crystal's structure and ground state.", "In a wide-gap oxide of Ti, V, Nb, Ta, Mo or W, the gap in r²SCAN is typically 0 to 15% below the measured edge of absorption, by our tests."], "structure": {"cell": {"a": 13.365, "b": 9.621, "c": 9.718}, "sites": [["Sc", "8d", 0.119, 0.2493, 0.0342], ["W", "4c", 0, 0.9755, 0.25], ["W", "8d", 0.1444, 0.3959, 0.3809], ["O", "8d", 0.0275, 0.3216, 0.4247], ["O", "8d", 0.0604, 0.1301, 0.8742], ["O", "8d", 0.0904, 0.0828, 0.1689], ["O", "8d", 0.1397, 0.4219, 0.9081], ["O", "8d", 0.1692, 0.3634, 0.2044], ["O", "8d", 0.2392, 0.3212, 0.4853]], "relaxed_in": "r²SCAN", "starting_structure": "a measured one from the Crystallography Open Database"}, "values": {"host_band_gap_eV": 5.75, "stable_charges": [1, 0, -2], "further_charges_may_be_stable": true, "transition_levels": [{"charges": "+1/0", "above_valence_band_eV": 0.99, "below_conduction_band_eV": 4.76}, {"charges": "0/-2", "above_valence_band_eV": 3.08, "below_conduction_band_eV": 2.67}], "formation_energy_with_fermi_level_at_valence_band_top_eV": {"+2": 1.41, "+1": 1.29, "0": 2.28, "-1": 5.45, "-2": 8.45}, "formation_energy_with_fermi_level_in_mid_gap_eV": 2.28, "growth_for_these_energies": {"favours_the_defect": "most", "chemical_potentials_from_elements_at_0_K_eV": {"O": -1.1}, "in_equilibrium_with": ["O₂ gas at 1000 K and 1 bar"]}, "opposite_growth": {"chemical_potentials_from_elements_at_0_K_eV": {"O": -2.69}, "in_equilibrium_with": ["solid Sc₂WO₆ (structure by analogy)", "solid W₁₇O₄₇ from the Materials Project"], "adds_to_formation_energy_eV": 1.59}, "unpaired_electrons": {"+1": 1, "0": 0, "-2": 0}, "capture_of_a_carrier": {"charge_before": -2, "captures": "hole", "zero_phonon_line_eV": 3.0, "relaxation_energy_eV": 1.36, "mean_phonon_energy_meV": 40, "huang_rhys_factor": 34.1, "classical_barrier_to_nonradiative_capture_eV": 0.5, "emission_peak_if_radiative_eV": 1.64, "emission_width_at_300_K_eV": 0.68}}, "ground_state": {"method": "r²SCAN", "program": "our DFT code", "energy_above_hull_meV_per_atom": 0, "magnetic_order": "none"}, "notes_on_the_results": {"notes": ["Aligned by the mean electrostatic potential, HSE06's valence-band top lies 0.69 eV below r²SCAN's, and its conduction-band bottom 0.50 eV above r²SCAN's, whose gap is 4.56 eV with the supercell's settings. These values leave out spin–orbit coupling, which hardly changes the ground state's gap. Unless it is said below, a deep level stays put while those edges move, so its depth changes by that edge's shift.", "The level (0/−2) takes more than one electron at once, but there the charge −1 lies 0.08 eV higher, so near that a negative U isn't shown.", "At a charge of −2, it has 2 W at 2.08 Å, 1 Sc at 2.17 Å and 2 O at 2.46 Å, and one O atom has moved 1.0 Å away from it. At a charge of 0, it has 1 O at 1.55 Å. At a charge of +1, with one unpaired electron and 79% of the atoms' spin on two O, it has 1 O at 1.41 Å.", "At a charge of +2 it or the atoms near it can rearrange, but the best such structure that was found misses being stable by 0.11 eV where it comes nearest: it has 1 O at 1.44 Å.", "From its element at 0 K, whatever else that would form, it costs 1.10 eV less.", "At a charge of −2 the defect can capture a hole from the valence-band top, which frees 3.00 eV. The atoms then move, by 6.2 amu^½ Å in mass-weighted distance, and give 1.36 eV to phonons, so the emission peaks at 1.64 eV. Of that relaxation, 0.27 eV is the correction for the cell's size, mostly for the ions' polarisation beyond it. The motion and its forces are only those within the cell. By the forces that set off that motion, the phonons' mean energy is 40 meV, and so the Huang–Rhys factor is 34. That makes the band 0.55 eV wide at half its height in the cold, and 0.68 eV at 300 K. The two states' parabolas cross 0.50 eV up, which is the classical barrier to capture without light. Any error in HSE06's gap passes into these energies. This capture is at the level (−1/−2), 3.00 eV above the valence-band top and 2.74 eV below the conduction-band bottom. That isn't among the levels above, since the state at a charge of −1 misses being stable by 0.08 eV where it comes nearest. In that state, with one unpaired electron and 87% of the atoms' spin on two O, it has 1 W at 1.97 Å, 1 O at 2.12 Å and 1 Sc at 2.17 Å, and one O atom has moved 0.9 Å away from it. Stiff modes rule the phonons' mean energy, so the Huang–Rhys factor is a lower bound. The hole is taken from its band's edge, though by this method it first traps itself in this crystal, by 0.59 eV, which would lower the zero-phonon line by as much. In our tests in GaN, this method's emission peaks were 0.15 to 0.9 eV too low.", "O₂ is taken as no richer than at 1000 K and 1 bar, and all else is at 0 K. With the Fermi level less than 1.52 eV below the conduction-band bottom its energy is below zero, so it would form until it had pushed the Fermi level back."]}, "run_times": {"this_property": ["Our DFT code, r²SCAN single point (68 atoms, 8 k-points): 11 s on 16 vCPUs (AMD EPYC).", "Our DFT code, HSE06 single point with band energies (68 atoms, 4 k-points, bands at 3 k-points): 7.9 min on 32 vCPUs (Intel Xeon).", "Our DFT code, r²SCAN single point with band energies (68 atoms, 3×3×3 k-mesh, bands at 4 k-points): 22 s on 16 vCPUs (AMD EPYC).", "Our DFT code, r²SCAN DFPT Γ-point phonons, permittivity and Born charges with their ground state (68 atoms, 8 k-points, further k-points of its own for the field's response): 5.4 min on 16 vCPUs (AMD EPYC).", "pydefect, finite-size charge corrections, 17 runs: 2 to 3 s each on 4 vCPUs, summing to 37 s.", "Its runs, timed or not, include those on the perfect crystal, and any on an element, but not those behind its hull of competing phases."]}}